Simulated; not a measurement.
{"formula": "BiInSe3", "space_group": "R3m", "property": "Seebeck coefficient against doping and temperature", "of": {"carriers": "electrons"}, "method": {"name": "Boltzmann equation at a constant relaxation time, on HSE06's bands with spin–orbit coupling, as our own script fitted them to its levels and r²SCAN's", "program": "The DFT code and BoltzTraP2 26.3.1", "known_error": "In our tests on 16 doped crystals with gaps under 1 eV in r²SCAN, it missed 66 measured coefficients by 20 μV/K in the median, and nine in ten by under 70. Our checks add no k-points between the lines that a note describes, so a value can occasionally be off by several times what they show, above all where many bands cross near an edge, as in a supercell."}, "notes": ["Each mass is that of one parabolic band with as many electrons and the same conductivity or Seebeck coefficient. Those are of the electrons alone, and count the undoped crystal's own among them.", "The values without an axis are for grains of all orientations side by side.", "While one sign of carrier conducts, the coefficient depends on how the relaxation time changes with energy, and not on its length. The second set of values has scattering in proportion to the density of states, which in doped crystals missed measurements by more, nearly always falling short, and sometimes had the wrong sign.", "Doping only moves the Fermi level in the static crystal's bands, which is crude at 10²¹ per cm³. Phonon drag and polarons are left out, and whether the crystal can be so doped or so heated isn't calculated.", "The remaining notes are on the crystal's structure and ground state.", "The ground state's two gaps alone don't show whether spin–orbit coupling has inverted the bands.", "Without spin–orbit coupling, the gap in r²SCAN+rVV10 of a compound of Pb, Bi or Po can be far wider than the real one, as it is in PbTe and Bi₂Te₃.", "With spin–orbit coupling a gap in r²SCAN+rVV10 is usually too narrow, unless the bands are inverted, so it needn't be nearer the real one than the gap without."], "caution": "Some of these results are doubtful; see the notes after them.", "structure": {"cell": {"a": 4.046, "c": 28.743}, "sites": [["Bi", "3a", 0, 0, 0], ["In", "3a", 0, 0, 0.2021], ["Se", "3a", 0, 0, 0.3886], ["Se", "3a", 0, 0, 0.5968], ["Se", "3a", 0, 0, 0.8232]], "relaxed_in": "r²SCAN+rVV10", "starting_structure": "a calculated one from the Materials Project"}, "values": {"net_doping_per_cm3": [1e+18, 1e+19, 1e+20, 1e+21], "seebeck_coefficient_microvolt_per_K": {"300 K": [-328, -143, -47, null], "600 K": [-419, -231, -104, null], "900 K": [-306, -306, -165, null]}, "seebeck_coefficient_with_scattering_by_density_of_states_microvolt_per_K": {"300 K": [-300, -108, 9, null], "600 K": [-362, -167, -11, null], "900 K": [-323, -213, -45, null]}, "seebeck_coefficient_by_axis_microvolt_per_K": {"a": {"300 K": [null, -153, -52, null], "600 K": [-432, -242, -109, null], "900 K": [-353, -316, -166, null]}, "c": {"300 K": [-305, -115, -6, null], "600 K": [-373, -184, -62, null], "900 K": [-125, -255, -153, null]}}, "conductivity_over_relaxation_time_1e18_per_ohm_m_s": {"300 K": [0.089, 0.89, 7.2, null], "600 K": [0.085, 0.84, 6.7, null], "900 K": [0.12, 0.74, 6.1, null]}, "conductivity_over_relaxation_time_by_axis_1e18_per_ohm_m_s": {"a": {"300 K": [null, 1.0, 9.6, null], "600 K": [0.1, 1.0, 8.9, null], "900 K": [0.14, 0.92, 8.1, null]}, "c": {"300 K": [0.076, 0.67, 2.4, null], "600 K": [0.056, 0.5, 2.2, null], "900 K": [0.072, 0.37, 2.2, null]}}, "undoped_seebeck_coefficient_microvolt_per_K": {"300 K": null, "600 K": null, "900 K": -60}, "undoped_seebeck_coefficient_with_scattering_by_density_of_states_microvolt_per_K": {"300 K": -578, "600 K": -326, "900 K": -234}, "undoped_seebeck_coefficient_by_axis_microvolt_per_K": {"a": {"300 K": null, "600 K": -182, "900 K": -144}, "c": {"300 K": 200, "600 K": 175, "900 K": 172}}, "undoped_conductivity_over_relaxation_time_1e18_per_ohm_m_s": {"300 K": 5.4e-06, "600 K": 0.0061, "900 K": 0.084}, "undoped_conductivity_over_relaxation_time_by_axis_1e18_per_ohm_m_s": {"a": {"300 K": 5.2e-06, "600 K": 0.0063, "900 K": 0.093}, "c": {"300 K": 5.7e-06, "600 K": 0.0056, "900 K": 0.067}}, "undoped_carriers_of_each_sign_per_cm3": {"300 K": 33000000000000.0, "600 K": 4.1e+16, "900 K": 6.6e+17}, "fermi_level_above_the_conduction_band_bottom_eV": {"300 K": [-0.04, 0.04, 0.24, null], "600 K": [-0.13, 0.0, 0.21, null], "900 K": [-0.23, -0.06, 0.17, null]}, "conductivity_mass_in_electron_masses": {"300 K": [0.32, 0.32, 0.39, null], "600 K": [0.33, 0.34, 0.42, null], "900 K": [0.38, 0.38, 0.46, null]}, "seebeck_mass_in_electron_masses": {"300 K": [0.27, 0.27, 0.34, null], "600 K": [0.28, 0.29, 0.41, null], "900 K": [0.35, 0.36, 0.5, null]}, "highest_power_factor_over_relaxation_time_1e10_W_per_m_K2_s": {"300 K": 5.8, "600 K": 20, "900 K": 39}, "doping_at_that_power_factor_per_cm3": {"300 K": 7e+20, "600 K": 8e+20, "900 K": 9e+20}, "seebeck_coefficient_at_that_power_factor_microvolt_per_K": {"300 K": -42, "600 K": -76, "900 K": -102}, "with_a_coefficient_of_at_least_100_microvolt_per_K": {"highest_power_factor_over_relaxation_time_1e10_W_per_m_K2_s": {"300 K": 1.8, "600 K": 7.6}, "doping_at_that_power_factor_per_cm3": {"300 K": 1e+19, "600 K": 1e+20}, "seebeck_coefficient_at_that_power_factor_microvolt_per_K": {"300 K": -130, "600 K": -100}}, "gap_of_these_bands_eV": 0.64}, "ground_state": {"method": "r²SCAN+rVV10", "program": "dft", "energy_above_hull_meV_per_atom": 4, "magnetic_order": "none"}, "notes_on_the_results": {"notes": ["The bands are r²SCAN's, corrected by a fit to HSE06's own levels at 41 k-points. Near the edges the fit misses a point that is left out of it by about 1 meV, on average.", "The bands have a gap of 0.64 eV, against a gap of 0.53 eV in r²SCAN with spin–orbit coupling.", "Within 0.3 eV of their bottom, the conduction bands have minima at a point near k = (0.01, 0.02, 1.49) (one valley, with one spin). Here k is in the reciprocal axes of the conventional cell. Valleys with a barrier of under 15 meV between them count as one. Where the coupling parts the spins, a valley that is named for a point may lie beside it. Where two bands cross, the interpolation can make the crossing look like a valley.", "The sums count the calculated bands' states within 1.2 eV of the band edges, with BoltzTraP2's limit on the Fermi function's argument (fd._FD_XMAX) set to 60. For the second set, our script finds the mean squared velocity at each energy in bins of 0.005 meV, on up to eight randomly shifted k-meshes.", "BoltzTraP2 interpolated the bands from 1,159 k-points that symmetry leaves distinct, and misses further points near the edges by about 2 meV. The crystal's lattice planes lie up to 9.6 Å apart, so each k-point near a band edge was put on a line of 16 across the zone, at right angles to those planes. As a check, the sums were repeated with lines of half as many, and with a Fourier series that is smoother from one line to the next, each time with other random shifts. That changes the given tables of Seebeck coefficients and conductivities by 5% or less, with a coefficient's size taken as at least 86 μV/K and at most 500. Any that it changes by over 5%, or doesn't give, is null, as is an axis's coefficient wherever its conductivity is. So is any mass or power factor that rests on one, or itself changes by over 10%, or whose best doping isn't settled.", "The undoped crystal's own electrons and holes change the coefficient by 10 μV/K or more up to 10¹⁸ per cm³ at 900 K, and the second set's often at heavier doping and lower temperature too. Those values hang on the gap, and on giving electrons and holes the same relaxation time.", "The undoped values hang on the gap, and the coefficient above all on the assumption that electrons and holes have the same relaxation time. At 300 and 600 K they hold only for a perfect crystal, since a real one's defects can outnumber so few carriers.", "A Seebeck coefficient is also null where the Fermi level would lie over 0.5 eV beyond the gap, which wasn't calculated.", "The highest power factor is sought among the dopings of 10¹⁷ to 10²¹ per cm³ that give the coefficient the carriers' own sign, and leave the Fermi level within 0.5 eV of the gap. At 600 and 900 K it is still rising at one of those limits. At 300 and 600 K its coefficient is under 100 μV/K in size, so the carriers' own conduction of heat would leave a poor thermoelectric."]}, "run_times": {"this_property": ["r²SCAN single point, 2 runs (5 atoms): 8 s (100 k-points) and 16 s (392 k-points) on 4 vCPUs (AMD EPYC).", "r²SCAN single point with band energies, 2 runs (5 atoms, 100 k-points): 12 s (bands at 59 k-points) and 13 s (bands at 33 k-points) on 4 vCPUs (AMD EPYC).", "r²SCAN+SOC single point with band energies, 9 runs (5 atoms, 100 k-points): from 11 s (bands at 48 k-points) to 74 s (bands at 161 k-points) on 16 vCPUs, summing to 6.0 min.", "r²SCAN+SOC single point with band energies, 3 runs (5 atoms, 100 k-points): from 15 s (bands at 5 k-points) to 19 s (bands at 8 k-points) on 4 vCPUs (AMD EPYC), summing to 51 s.", "Gaussian-process model of a hybrid's correction to the bands, 3 runs: 1 s each on 4 vCPUs (AMD EPYC), summing to 3 s.", "HSE06+SOC single point with band energies, 2 runs (5 atoms, 49 k-points, light settings): 66 s (bands at 15 k-points) and 1.8 min (bands at 18 k-points) on 16 vCPUs (AMD EPYC).", "BoltzTraP2, band interpolation and Boltzmann transport, 3 runs (5 atoms, 10 bands): from 41 s to 70 s (both of those: 1,159 irreducible k-points) on 4 vCPUs (AMD EPYC), summing to 2.7 min.", "BoltzTraP2, band interpolation and search for valleys (5 atoms, 10 bands, 203 irreducible k-points): 18 s on 4 vCPUs (AMD EPYC).", "Together these used 2.7 vCPU-hours."]}}